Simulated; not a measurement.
{"formula": "AuSc4N3", "space_group": "P6_3/mmc", "property": "magnetic moments under pressure", "method": {"name": "r²SCAN, from cells of slightly less and more volume with the shape and atoms relaxed, at 0 K", "program": "dft", "known_error": "In our tests of r²SCAN on three strongly magnetic metals, the net moment's fall with pressure was within 12% of the measured one in two of them, but three times too small in YFe₂, and in 29 crystals whose d ln m/d ln V was 1 or more, another meta-GGA found no magnetic order in half, and typically differed by a factor of two in the rest."}, "notes": ["The values leave out spin–orbit coupling."], "caution": "The crystal's structure or ground state is in some doubt; see the notes after the results.", "structure": {"cell": {"a": 3.206, "c": 24.328}, "sites": [["Au", "2c", "1/3", "2/3", 0.25], ["Sc", "4e", 0, 0, 0.1564], ["Sc", "4f", "1/3", "2/3", 0.0518], ["N", "2a", 0, 0, 0], ["N", "4f", "1/3", "2/3", 0.6085]], "relaxed_in": "r²SCAN", "starting_structure": "a calculated one from the Open Quantum Materials Database"}, "values": {"log_moment_slope_with_log_volume": -0.14, "hydrostatic_bulk_modulus_GPa": 161}, "ground_state": {"method": "r²SCAN", "program": "dft", "energy_above_hull_meV_per_atom": 83, "magnetic_order": "ferromagnetic", "kind_of_order_is_decided_in_this_method": false}, "notes_on_the_results": {"notes": ["With 2% less and more volume (steps of 0.02 in ln V), and the shape and atoms relaxed, in the same magnetic order, the pressure changes by +3.36 and −3.07 GPa, which is a bulk modulus of 161 GPa. Each 1% of volume changes a by 0.32% and c by 0.35%.", "The integral of the spin density's size, which is 0.11 μB per atom, changes by +0.28% when squeezed and by −0.28% when stretched, so d ln m/d ln V is −0.14. The net moment changes by +0.003 and −0.003 μB per formula unit.", "The remaining notes are on the crystal's structure and ground state.", "The magnetic order is undecided, since a rougher run with opposed spins, which are slight within the atomic spheres, ended near or below parallel spins and wasn't followed up. DFT often gives a metal weak moments that the real one lacks, so this one's may not be real."]}, "run_times": {"this_property": ["r²SCAN relaxation in a fixed cell, 7 runs (16 atoms, 450 k-points, spin-polarised): from 29 s to 43 s (both of those: 3 steps) on 16 vCPUs (Intel Xeon), summing to 4.3 min."]}}